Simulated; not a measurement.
{"formula": "NaCaDyF6", "space_group": "P3", "property": "effective masses", "method": {"name": "r²SCAN without spin–orbit coupling or phonons, as the bare bands' conductivity masses, averaged over each edge's carriers at 300 K", "program": "Our DFT code and BoltzTraP2 26.3.1"}, "notes": ["A carrier's mass is the harmonic mean over directions.", "The distance to the next band is the least at one k-point, among the states within 0.1 eV of the edge.", "Real 4f levels, which are left out, can lie within the gap, and then take the place of a band edge.", "Coordinates of k are in the reciprocal axes of the conventional cell.", "The remaining notes are on the crystal's structure and ground state.", "Dy is calculated as trivalent, with its 4f electrons held in the core, so their moment and levels are left out. Its PAW file is pslibrary's, regenerated with an added f projector that was set by agreement with VASP.", "The gap in r²SCAN is usually too narrow, but the 4f levels that are left out, above all Pr's and Tb's, can really lie inside a wide gap, and make the real one narrower still."], "caution": "Some of these results are doubtful; see the notes after them.", "values": {"electron_mass_mₑ": 0.59, "electron_masses_by_direction_mₑ": {"in the ab plane": 0.57, "along c": 0.62}, "electron_density_of_states_mass_mₑ": 0.58, "effective_density_of_conduction_states_at_300_K_per_cm3": 1.1e+19, "conduction_bottom_at": "Γ", "distance_to_the_next_conduction_band_eV": 0.75, "hole_mass_mₑ": 8.6, "hole_masses_by_direction_mₑ": {"in the ab plane": 12, "along c": 5.6}, "hole_density_of_states_mass_mₑ": 26, "effective_density_of_valence_states_at_300_K_per_cm3": 3.3e+21, "valence_top_at": "near k = (0.5, −0.01, 0.35)", "distance_to_the_next_valence_band_eV": 0.0}, "structure": {"cell": {"a": 5.951, "c": 3.536}, "sites": [["Na", "1a", 0, 0, 0], ["Ca", "1b", "1/3", "2/3", 0.2237], ["Dy", "1c", "2/3", "1/3", 0.7119], ["F", "3d", 0.0712, 0.6879, 0.7196], ["F", "3d", 0.3997, 0.0935, 0.2142]], "relaxed_in": "r²SCAN", "starting_structure": "a calculated one, made by putting other elements into a structure from the Materials Project or the Crystallography Open Database and relaxing it with the learned potential PET-OMat"}, "ground_state": {"method": "r²SCAN", "program": "our DFT code", "energy_above_hull_meV_per_atom": 0, "magnetic_order_without_4f_moments": "none"}, "notes_on_the_results": {"notes": ["The valence band comes within 0.02 eV of its top at Γ too."], "on_the_method": {"known_error": "We have no test on bands as narrow as its holes', whose masses depend strongly on the functional, and whose real carriers often hop as small polarons."}}, "run_times": {"this_property": ["Our DFT code, r²SCAN single point with band energies, 2 runs (9 atoms, 112 k-points): 7 s (bands at 1 k-point) and 20 s (bands at 92 k-points) on 4 vCPUs (Intel Xeon).", "Our DFT code, r²SCAN single point with band energies, 4 runs (9 atoms, 112 k-points): from 10 s (bands at 265 k-points) to 26 s (bands at 320 k-points) on 16 vCPUs, summing to 59 s.", "BoltzTraP2, band interpolation and Boltzmann transport (9 atoms, 7 bands, 622 irreducible k-points): 14 s on 4 vCPUs (Intel Xeon).", "Together these used 18 vCPU-minutes."]}}